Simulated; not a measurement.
{"step": "TaCp(CO)2* → Ta(CO)2* + (Cp)*", "abbreviations": {"Cp": "cyclopentadienyl, C5H5"}, "face": "TaSi₂(10-12)", "about": "Part of a network of reactions for the thermal atomic layer deposition of TaSi2 on itself. The slab was cut from the crystal at rev-vdW-DF2's lattice (a = 4.800, c = 6.586 Å), and is 7.6 Å thick, with its lowest 52% of atoms held and Si outermost. In rev-vdW-DF2 it had the lowest surface energy of 24 endings of 6 low-index faces that aren't polar, each in its smallest cell, at chemical potentials midway between those of the film's equilibria with its two neighbouring solids. In rev-vdW-DF2's tests of this slab with Cl, CO and an adatom, a finer k-mesh than the energies' moved an energy of adsorption by up to 0.009 eV (0.6%), a wider cell (where the site was the same) by 0.01 eV (0.7%), and more held layers by 0.06 eV (3.8%), where the percentages are of those energies' mean size.", "method": "Plane-wave PAW DFT in our DFT code. rev-vdW-DF2 made the structures and vibrations, from starts that learned potentials proposed, and r²SCAN+rVV10, optB88-vdW and RPBE are single points on those structures. optB88-vdW is close kin to rev-vdW-DF2, so their agreement shows little, and RPBE has no dispersion, so it binds large fragments too weakly. A star marks what is adsorbed. Each fragment is alone in its cell on a clean face, where a film that grows is crowded and rough. Energies are electronic, with no zero-point energy unless they say so. The slab is Ta36Si80, with its lowest 60 atoms held, in a cell of 2.04 nm² by 25 Å, with a dipole correction. Its k-mesh is 2×2 shifted for structures and 2×2 shifted for energies, which are extrapolated from a Gaussian smearing of 0.2 eV. Each energy had a search for lower electronic states. rev-vdW-DF2's also tested for a magnet, and the other methods have spin only where it found one. Wavenumbers are with the slab held still, so by the reduced mass the stretch of a bond to one of its atoms is too low, by up to about half where that atom is much the lighter. Reactants and products are each at their lowest found, and apart, from runs that aren't among those timed here. Atoms count as bonded within 1.22 times the sum of their covalent radii plus 0.1 Å, and hollows of different stacking aren't told apart.", "search": "The learned potential PET-MAD began 32 scans, and refined the lowest, which it also tried at 24 other places. Another learned potential climbed from 32 copies of the lowest tops. DFT tried 3 of the lowest paths, and a lower one may exist. Moves between sites and conformers are taken to be faster than the step. One calculator jumped between all these structures, which is the likely cause of any warning on its trajectory's energy.", "known_errors": ["Against 15 barriers of small molecules on Ru, Rh, Ir and NiAl, derived from measurements (three are those of functionals that match molecular beams, one of them RPBE), the mean absolute error was 0.41 eV (46% of the mean size) in rev-vdW-DF2, 0.50 (55%) in r²SCAN+rVV10, 0.35 (39%) in optB88-vdW and 0.16 (18%) in RPBE. On average rev-vdW-DF2 put the 7 from the gas 0.56 eV (77%) too low, the 5 splittings on the surface 0.29 eV (31%) too low and the 3 recombinations 0.28 eV (22%) too high. In rev-vdW-DF2, 29 differences between them of over 0.2 eV (0.87 on average) were 58% off, and 86% had the right sign. So rev-vdW-DF2 missed our pass mark (0.2 eV and 25%, with differences under 50% off and 85% right in sign). RPBE met it. Trends between faces are barely tested. No measured case had a halogen, a precursor or a large ligand, or was on Mo or a silicide.", "In all 26 whole reactions that were checked against tabulated enthalpies (of metal halides, carbonyls and RuO₄), all four methods put the way from the gaseous precursor to the film too far uphill, by a mean 1.6 to 1.9 eV a molecule (47% to 57% of the mean size). Their spread doesn't show this error, and how it's shared among the steps is unknown.", "A random 162 steps were searched again on PET-MAD alone, about three times as hard and from another seed. In rev-vdW-DF2 its top was over 0.1 eV lower (about 14% of a typical barrier) in 24, and that much higher in 11. Only 10 of the lower ones were converged saddles that lead to the products, and those were at most 0.5 eV lower.", "As a test of the program alone, VASP made r²SCAN+rVV10 single points on the same structures for 1099 steps of smaller fragments without spin. Its barriers differed from our DFT code's by a mean 0.004 eV (0.6% of their mean size), and by at most 0.03."], "outcome": "The top is a saddle that was converged on DFT's forces, with a negative curvature along its mode. DFT relaxations from its two sides gave the structures before and after it. Those could stop at 0.05 eV/Å, so either may be a shelf and no true minimum. It's the highest point of a path of several stages, not all of which DFT followed. ", "top_above_the_reactants_eV": {"rev-vdW-DF2": 2.31, "r²SCAN+rVV10": 2.49, "optB88-vdW": 2.34, "RPBE": 2.73, "range": "0.42 eV, 17% of their mean size (0.18 eV without RPBE)"}, "reaction_energy_eV": {"rev-vdW-DF2": 1.14, "r²SCAN+rVV10": 1.12, "optB88-vdW": 1.24, "RPBE": 0.71, "range": "0.53 eV, 50% of their mean size (0.12 eV without RPBE)", "signs": "agree"}, "rates": {"about": "By transition-state theory, at kT/h over the highest in free energy of the top and the two sides, with no tunnelling, diffusion or count of equivalent paths. Where two fragments meet, a constant is per site, and is to be multiplied by both coverages. The adsorbate's atoms vibrate harmonically on a rigid slab, with imaginary modes and those under 50 cm⁻¹ raised to that, which understates the entropy of what is loosely bound.", "°C": [200, 300, 400], "forward": {"rev-vdW-DF2_zero_point_change_to_the_top_eV": -0.09, "rev-vdW-DF2_prefactor_over_the_top_at_300_°C_per_s": "1.9e+12", "log10_rate_constant_per_s": {"rev-vdW-DF2": [-11.5, -7.3, -4.4], "r²SCAN+rVV10": [-13.3, -8.8, -5.6], "optB88-vdW": [-11.8, -7.6, -4.6], "RPBE": [-15.9, -11.0, -7.5], "range": [4.4, 3.7, 3.1], "range_without_RPBE": [1.8, 1.5, 1.2]}}, "backward": {"rev-vdW-DF2_zero_point_change_to_the_top_eV": -0.04, "rev-vdW-DF2_prefactor_over_the_top_at_300_°C_per_s": "4.2e+10", "log10_rate_constant_per_s": {"rev-vdW-DF2": [-1.4, 0.7, 2.1], "r²SCAN+rVV10": [-3.4, -1.0, 0.7], "optB88-vdW": [-0.7, 1.3, 2.6], "RPBE": [-10.5, -6.8, -4.2], "range": [9.8, 8.1, 6.8], "range_without_RPBE": [2.7, 2.3, 1.9]}}}, "in_rev-vdW-DF2": {"apart": {"TaCp(CO)2*": "Ta to 3 Si and 1 Ta; C to 1 Si and 2 Ta; O to 1 Ta", "Ta(CO)2*": "Ta to 5 Si and 2 Ta", "(Cp)*": "C to 1 Ta (×2); C to 1 Si"}, "along_the_path": {"before": {"eV_against_the_top_on_the_structures_mesh": -1.71, "parting_Ta1–C8_Å": 2.4, "bonded": "Ta to 2 Si and 2 Ta; C to 2 Si and 1 Ta; O to 1 Ta (×2); C to 1 Si and 2 Ta"}, "top": {"eV_against_the_top_on_the_structures_mesh": 0.0, "parting_Ta1–C8_Å": 2.55, "bonded": "Ta to 3 Si and 3 Ta; C to 1 Ta; O to 1 Ta (×2); C to 1 Si and 2 Ta"}, "after": {"eV_against_the_top_on_the_structures_mesh": -0.16, "parting_Ta1–C8_Å": 3.02, "bonded": "Ta to 3 Si and 3 Ta; C to 1 Si; C to 1 Ta; O to 1 Ta (×2); C to 1 Si and 2 Ta"}}, "at_the_top": {"bonds_to_the_slab_Å": {"Ta1–Si(s)": [2.46, 2.53, 2.82], "Ta1–Ta(s)": [2.91, 2.93, 3.39], "C12–Ta(s)": [2.49], "O13–Ta(s)": [2.45], "C14–Si(s)": [1.86], "C14–Ta(s)": [2.17, 2.25], "O15–Ta(s)": [2.21]}, "own_bonds_Å": {"C2–C4": 1.45, "C4–C6": 1.42, "Ta1–C8": 2.55, "C6–C8": 1.43, "C2–C10": 1.38, "C8–C10": 1.45, "Ta1–C12": 2.05, "C12–O13": 1.21, "Ta1–C14": 2.35, "Ta1–O15": 2.1, "C14–O15": 1.39}, "bader_charge_e": -1.76, "bader_charges_e": {"Ta1": 1.35, "C2": -0.07, "C4": -0.17, "C6": -0.05, "C8": -0.24, "C10": -0.03, "C12": 0.32, "O13": -1.16, "C14": -0.86, "O15": -1.06}, "work_function_eV": {"clean": 4.95, "with_it": 4.62}, "d_band_centre_of_the_bonded_atoms_when_clean_eV": 0.61, "largest_move_of_a_slab_atom_Å": 1.08, "wavenumbers_cm-1": "94i 84 93 105 119 124 132 139 163 173 208 306 348 376 403 447 457 477 568 577 591 610 709 746 804 812 845 882 969 983 1025 1042 1046 1095 1229 1306 1324 1383 1443 1624 2983 3083 3116 3130 3136", "structure_Å": "Ta1 0.00 0.00 0.81; C2 1.76 3.46 2.73; H3 2.69 3.97 2.99; C4 0.63 4.05 2.05; H5 0.42 5.12 2.01; C6 -0.39 3.06 2.01; H7 -1.41 3.23 1.66; C8 0.11 1.85 2.57; H9 -0.55 1.12 3.05; C10 1.45 2.14 3.04; H11 2.11 1.43 3.54; C12 -1.80 -0.88 1.24; O13 -2.83 -1.52 1.30; C14 2.08 1.00 0.36; O15 2.05 -0.06 1.27; Si(s) 0.02 -0.54 -1.95; Ta(s) 0.88 1.91 -1.20; Ta(s) -2.30 -1.61 -1.09; Ta(s) 2.30 -0.96 -0.73; Si(s) -1.85 1.10 -0.38; Si(s) 0.05 -2.45 0.21; Si(s) 3.15 2.52 0.28"}}, "notes": ["Whatever has over nine atoms other than H is in a wider cell than the rest. Each energy is taken against its own cell's clean slab."], "notes_on_the_results": {"doubts": ["TaCp(CO)2* moves an atom of the slab by 1.21 Å, so it doesn't simply lie on the face as that was cut.", "The top moves an atom of the slab by 1.08 Å, so it doesn't simply lie on the face as that was cut."]}, "run_times": ["a search for a fragment's poses with the learned potential PET-MAD (131 atoms): 1,040 s on 16 vCPUs (AMD EPYC).", "a search for a step's saddles with the learned potential PET-MAD (131 atoms): 3,753 s on 16 vCPUs (Intel Xeon).", "rev-vdW-DF2 search for a saddle and its ends in our DFT code, with the learned potential PET-MAD choosing the steps (131 atoms): 3,306 s on 16 vCPUs (AMD EPYC).", "rev-vdW-DF2 relaxation of a slab in our DFT code (116 atoms): 125 s on 16 vCPUs (AMD EPYC).", "rev-vdW-DF2 single point on a slab in our DFT code, with a search for lower electronic states, 3 runs (116 to 131 atoms): 76 to 375 s each on 16 vCPUs (AMD EPYC, Intel Xeon).", "r²SCAN+rVV10 single point on a slab in our DFT code, with a search for lower electronic states, 2 runs (116 to 131 atoms): 233 to 307 s each on 16 vCPUs (AMD EPYC).", "optB88-vdW single point on a slab in our DFT code, with a search for lower electronic states, 2 runs (116 to 131 atoms): 67 to 108 s each on 16 vCPUs (AMD EPYC).", "RPBE single point on a slab in our DFT code, with a search for lower electronic states, 2 runs (116 to 131 atoms): 66 to 106 s each on 16 vCPUs (AMD EPYC, Intel Xeon).", "searches for saddles and their ends with a learned potential, and not DFT (131 atoms): 39 s on one shared H100.", "rev-vdW-DF2 force constants of an adsorbate by finite differences in our DFT code, 3 runs (131 atoms): 1,047 to 1,627 s each on 16 vCPUs (AMD EPYC, Intel Xeon)."]}